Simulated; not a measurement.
{"material": "CuZn(110) on BN(0001) (layered boron nitride structure)", "family": "metal films on covalent crystals", "design": {"metal": "CuZn(110)", "substrate": "hBN(0001)"}, "interface": "CuZn(110) on BN(0001) (layered boron nitride structure)", "metal_structure": "caesium chloride", "model": "A clean film on a clean face, at 0 K. It is strained to a common cell with at least six of its atoms to a layer, and never to a smaller one or a multiple of that, even where the two lattices match, so it usually meets the face at many different sites. The work of adhesion is the work to part them, or twice the metal's surface energy if that is less. The contact angle follows from it by the Young–Dupré equation.", "method": "r²SCAN+rVV10 with PAW at 450 eV, in the DFT code. The learned potential PET-MAD searched for the face's reconstruction and the film's placing, and DFT relaxed the lowest that it found, with the ceramic's lower half held and the film's outer layers rigid. There is no dipole correction. Each material's crystal and surface energy, and an insulator's band edges, were calculated once beforehand, and aren't among this design's timed runs.", "check_against_measurements": {"summary": "This method failed its check. The work of adhesion was compared with published wetting, mostly read at second hand. Nearly all is of liquid drops, whose works were divided by 0.78, the median ratio of the liquids' measured tensions to the calculated surface energies. On 27 pairs, changes were 0.65 J/m² off, where 0.45 was allowed and predicting none gives 0.61, and the values were 0.7 J/m² too high on average, perhaps because the measured faces were oxidised. Changes of metal on one crystal were 0.44 off, against 0.70, and changes of crystal 0.92, against 0.36. The angle was not scored, and the height and the barrier are unchecked. Only six of the listed crystals were compared, and no film of Sb, Bi or a compound.", "properties": {}}, "warnings": ["The film is perfectly ordered, and none of its elements is let gather at a face. Its contact angle is only formal."], "caution": "Some of these results are doubtful; see the notes after them.", "work_of_adhesion_J_per_m2": 0.38, "work_to_part_J_per_m2": 0.38, "work_to_part_before_sides_relax_J_per_m2": 0.39, "work_to_part_by_PET_MAD_J_per_m2": 0.1, "given_back_as_sides_relax_J_per_m2": {"film": 0.0, "ceramic": 0.01}, "contact_angle_degrees": 140, "metal_surface_energy_J_per_m2": 1.61, "ceramic_surface_energy_mean_of_both_faces_J_per_m2": 0.2, "first_layer_above_highest_ceramic_atom_angstrom": 3.57, "first_layer_to_nearest_ceramic_atom": {"Cu–B": {"least_angstrom": 3.65, "mean_angstrom": 3.77, "film_atoms": 5, "film_atoms_near_the_least": 5, "near_means_within_angstrom": 0.35}, "Cu–N": {"least_angstrom": 3.62, "mean_angstrom": 3.76, "film_atoms": 5, "film_atoms_near_the_least": 5, "near_means_within_angstrom": 0.35}, "Zn–B": {"least_angstrom": 3.55, "mean_angstrom": 3.67, "film_atoms": 5, "film_atoms_near_the_least": 5, "near_means_within_angstrom": 0.35}, "Zn–N": {"least_angstrom": 3.51, "mean_angstrom": 3.65, "film_atoms": 5, "film_atoms_near_the_least": 5, "near_means_within_angstrom": 0.35}}, "in_the_top_angstrom_of_a_cell_of_the_bare_face": "1 N and 1 B", "area_angstrom2": 65.0, "film_principal_strains": [0.0538, 0.0325], "angle_as_laid_between_film_shortest_in_plane_bond_and_face_shortest_repeat_degrees": 19.1, "k_mesh": [4, 3, 1], "electron_barrier_with_HSE06_edges_eV": 3.26, "ceramic_HSE06_gap_on_its_mesh_eV": 5.73, "barrier_range_over_the_middle_atoms_eV": 0.07, "barrier_definition": "The bulk's HSE06 conduction edge, lined up on the electrostatic potential at the slab's middle atoms, less the slab's r²SCAN+rVV10 Fermi level. The range is the span of those atoms' line-ups. That span is between single sites of a thin, relaxed slab, and isn't the mean's error. In 173 test designs the innermost atoms alone moved the mean by at most about 0.25 eV.", "bulk_HSE06_and_r2SCAN_edges_seconds_on_16_CPUs": 17, "crystals": ["CuZn is indexed in Pm-3m, with a = 2.906 Å, as DFT relaxed it. It started from the Crystallography Open Database's entry 9008814, which PET-MAD relaxed first."], "structure_relaxed_by_PET_MAD": {"cell_angstrom": [[-7.502, 0.0, 0.0], [2.501, -8.662, 0.0], [0.0, 0.0, 30.762]], "elements": ["B", "B", "B", "B", "B", "B", "B", "B", "B", "B", "B", "B", "N", "N", "N", "N", "N", "N", "N", "N", "N", "N", "N", "N", "B", "B", "B", "B", "B", "B", "B", "B", "B", "B", "B", "B", "N", "N", "N", "N", "N", "N", "N", "N", "N", "N", "N", "N", "B", "B", "B", "B", "B", "B", "B", "B", "B", "B", "B", "B", "N", "N", "N", "N", "N", "N", "N", "N", "N", "N", "N", "N", "B", "B", "B", "B", "B", "B", "B", "B", "B", "B", "B", "B", "N", "N", "N", "N", "N", "N", "N", "N", "N", "N", "N", "N", "Zn", "Zn", "Zn", "Zn", "Zn", "Cu", "Cu", "Cu", "Cu", "Cu", "Zn", "Zn", "Zn", "Zn", "Zn", "Cu", "Cu", "Cu", "Cu", "Cu", "Zn", "Zn", "Zn", "Zn", "Zn", "Cu", "Cu", "Cu", "Cu", "Cu", "Zn", "Zn", "Zn", "Zn", "Zn", "Cu", "Cu", "Cu", "Cu", "Cu"], "positions_angstrom": [[-2.49, -5.77, 5.502], [-3.741, -3.605, 5.502], [-4.991, -1.439, 5.502], [0.01, -5.77, 5.502], [-1.24, -3.605, 5.502], [-2.49, -1.439, 5.502], [-1.24, -7.936, 5.502], [-4.991, -5.77, 5.502], [-6.241, -3.605, 5.502], [0.01, -1.439, 5.502], [1.26, -7.936, 5.502], [-3.741, -7.936, 5.502], [-3.74, -5.048, 5.5], [-4.991, -2.883, 5.5], [-6.241, -0.718, 5.5], [-1.24, -5.048, 5.5], [-2.49, -2.883, 5.5], [-3.741, -0.718, 5.5], [-2.49, -7.214, 5.5], [1.26, -5.048, 5.5], [0.01, -2.883, 5.5], [-1.24, -0.718, 5.5], [0.01, -7.214, 5.5], [-4.991, -7.214, 5.5], [-3.751, -5.053, 8.813], [-5.001, -2.887, 8.813], [-6.251, -0.722, 8.813], [-1.25, -5.053, 8.813], [-2.5, -2.887, 8.813], [-3.751, -0.722, 8.813], [-2.5, -7.218, 8.813], [1.25, -5.053, 8.813], [0.0, -2.887, 8.813], [-1.25, -0.722, 8.813], [0.0, -7.218, 8.813], [-5.001, -7.218, 8.813], [-2.5, -5.775, 8.813], [-3.751, -3.609, 8.813], [-5.001, -1.444, 8.813], [0.0, -5.775, 8.813], [-1.25, -3.609, 8.813], [-2.5, -1.444, 8.813], [-1.25, -7.94, 8.813], [-5.001, -5.775, 8.813], [-6.251, -3.609, 8.813], [0.0, -1.444, 8.813], [1.25, -7.94, 8.813], [-3.751, -7.94, 8.813], [-2.51, -5.772, 12.34], [-3.76, -3.606, 12.343], [-5.011, -1.44, 12.342], [-0.01, -5.771, 12.343], [-1.26, -3.606, 12.34], [-2.51, -1.44, 12.343], [-1.26, -7.937, 12.341], [-5.011, -5.771, 12.344], [-6.261, -3.606, 12.342], [-0.01, -1.44, 12.341], [1.241, -7.937, 12.344], [-3.76, -7.937, 12.339], [-3.761, -5.05, 12.343], [-5.011, -2.884, 12.342], [-6.261, -0.718, 12.339], [-1.26, -5.05, 12.341], [-2.51, -2.884, 12.341], [-3.761, -0.718, 12.343], [-2.51, -7.215, 12.337], [1.24, -5.05, 12.344], [-0.01, -2.884, 12.338], [-1.26, -0.718, 12.344], [-0.01, -7.215, 12.344], [-5.011, -7.215, 12.341], [-3.759, -5.052, 15.914], [-5.009, -2.887, 15.918], [-6.26, -0.722, 15.922], [-1.259, -5.053, 15.912], [-2.509, -2.887, 15.917], [-3.76, -0.721, 15.917], [-2.509, -7.218, 15.92], [1.241, -5.053, 15.923], [-0.01, -2.886, 15.918], [-1.258, -0.723, 15.93], [-0.009, -7.217, 15.933], [-5.009, -7.218, 15.929], [-2.51, -5.774, 15.903], [-3.759, -3.608, 15.912], [-5.01, -1.443, 15.908], [-0.009, -5.774, 15.911], [-1.259, -3.609, 15.907], [-2.51, -1.443, 15.91], [-1.258, -7.939, 15.919], [-5.009, -5.774, 15.91], [-6.26, -3.608, 15.918], [-0.009, -1.443, 15.912], [1.242, -7.94, 15.943], [-3.76, -7.939, 15.918], [-6.311, -2.888, 19.178], [-8.812, -4.604, 19.177], [-6.315, -8.076, 19.163], [-11.321, -6.349, 19.199], [-11.312, -1.146, 19.183], [-6.317, -0.283, 19.287], [-8.808, -2.008, 19.286], [-6.321, -5.487, 19.285], [-11.311, -3.745, 19.27], [-8.809, -7.207, 19.277], [-7.568, -1.144, 21.237], [-10.071, -2.876, 21.23], [-7.574, -6.34, 21.236], [-5.066, -4.607, 21.228], [-10.066, -8.069, 21.232], [-12.576, -2.008, 21.212], [-7.566, -3.743, 21.215], [-5.081, -7.216, 21.215], [-10.061, -5.475, 21.214], [-10.055, -0.28, 21.209], [-6.343, -2.843, 23.207], [-8.844, -4.575, 23.207], [-6.343, -8.04, 23.207], [-11.344, -6.308, 23.207], [-11.344, -1.11, 23.207], [-6.343, -0.244, 23.207], [-8.844, -1.976, 23.207], [-6.343, -5.441, 23.207], [-11.344, -3.709, 23.207], [-8.843, -7.174, 23.207], [-7.593, -1.11, 25.262], [-10.094, -2.843, 25.262], [-7.593, -6.308, 25.262], [-5.093, -4.575, 25.262], [-10.094, -8.04, 25.262], [-12.594, -1.976, 25.262], [-7.593, -3.709, 25.262], [-5.093, -7.174, 25.262], [-10.094, -5.441, 25.262], [-10.094, -0.244, 25.262]]}, "structure_relaxed_by_DFT": {"cell_angstrom": [[-7.502, 0.0, 0.0], [2.501, -8.662, 0.0], [0.0, 0.0, 30.762]], "elements": ["B", "B", "B", "B", "B", "B", "B", "B", "B", "B", "B", "B", "N", "N", "N", "N", "N", "N", "N", "N", "N", "N", "N", "N", "B", "B", "B", "B", "B", "B", "B", "B", "B", "B", "B", "B", "N", "N", "N", "N", "N", "N", "N", "N", "N", "N", "N", "N", "B", "B", "B", "B", "B", "B", "B", "B", "B", "B", "B", "B", "N", "N", "N", "N", "N", "N", "N", "N", "N", "N", "N", "N", "B", "B", "B", "B", "B", "B", "B", "B", "B", "B", "B", "B", "N", "N", "N", "N", "N", "N", "N", "N", "N", "N", "N", "N", "Zn", "Zn", "Zn", "Zn", "Zn", "Cu", "Cu", "Cu", "Cu", "Cu", "Zn", "Zn", "Zn", "Zn", "Zn", "Cu", "Cu", "Cu", "Cu", "Cu", "Zn", "Zn", "Zn", "Zn", "Zn", "Cu", "Cu", "Cu", "Cu", "Cu", "Zn", "Zn", "Zn", "Zn", "Zn", "Cu", "Cu", "Cu", "Cu", "Cu"], "positions_angstrom": [[-2.49, -5.77, 5.502], [-3.741, -3.605, 5.502], [-4.991, -1.439, 5.502], [0.01, -5.77, 5.502], [-1.24, -3.605, 5.502], [-2.49, -1.439, 5.502], [-1.24, -7.936, 5.502], [-4.991, -5.77, 5.502], [-6.241, -3.605, 5.502], [0.01, -1.439, 5.502], [1.26, -7.936, 5.502], [-3.741, -7.936, 5.502], [-3.74, -5.048, 5.5], [-4.991, -2.883, 5.5], [-6.241, -0.718, 5.5], [-1.24, -5.048, 5.5], [-2.49, -2.883, 5.5], [-3.741, -0.718, 5.5], [-2.49, -7.214, 5.5], [1.26, -5.048, 5.5], [0.01, -2.883, 5.5], [-1.24, -0.718, 5.5], [0.01, -7.214, 5.5], [-4.991, -7.214, 5.5], [-3.751, -5.053, 8.813], [-5.001, -2.887, 8.813], [-6.251, -0.722, 8.813], [-1.25, -5.053, 8.813], [-2.5, -2.887, 8.813], [-3.751, -0.722, 8.813], [-2.5, -7.218, 8.813], [1.25, -5.053, 8.813], [0.0, -2.887, 8.813], [-1.25, -0.722, 8.813], [0.0, -7.218, 8.813], [-5.001, -7.218, 8.813], [-2.5, -5.775, 8.813], [-3.751, -3.609, 8.813], [-5.001, -1.444, 8.813], [0.0, -5.775, 8.813], [-1.25, -3.609, 8.813], [-2.5, -1.444, 8.813], [-1.25, -7.94, 8.813], [-5.001, -5.775, 8.813], [-6.251, -3.609, 8.813], [0.0, -1.444, 8.813], [1.25, -7.94, 8.813], [-3.751, -7.94, 8.813], [-2.506, -5.772, 12.168], [-3.756, -3.607, 12.167], [-5.006, -1.441, 12.167], [-0.006, -5.772, 12.167], [-1.256, -3.607, 12.168], [-2.506, -1.441, 12.167], [-1.256, -7.938, 12.167], [-5.006, -5.772, 12.167], [-6.257, -3.607, 12.167], [-0.006, -1.441, 12.167], [1.245, -7.938, 12.166], [-3.756, -7.938, 12.167], [-3.756, -5.05, 12.168], [-5.006, -2.885, 12.168], [-6.257, -0.719, 12.168], [-1.256, -5.05, 12.169], [-2.506, -2.885, 12.168], [-3.756, -0.719, 12.168], [-2.506, -7.216, 12.168], [1.245, -5.05, 12.168], [-0.005, -2.885, 12.168], [-1.256, -0.719, 12.168], [-0.005, -7.216, 12.168], [-5.006, -7.216, 12.168], [-3.758, -5.049, 15.535], [-5.008, -2.883, 15.54], [-6.259, -0.718, 15.531], [-1.257, -5.05, 15.526], [-2.508, -2.884, 15.539], [-3.758, -0.718, 15.533], [-2.508, -7.215, 15.528], [1.243, -5.049, 15.539], [-0.008, -2.884, 15.532], [-1.258, -0.719, 15.536], [-0.008, -7.214, 15.535], [-5.008, -7.215, 15.535], [-2.508, -5.772, 15.523], [-3.758, -3.606, 15.543], [-5.008, -1.44, 15.532], [-0.007, -5.771, 15.527], [-1.258, -3.606, 15.531], [-2.508, -1.44, 15.536], [-1.258, -7.936, 15.53], [-5.008, -5.772, 15.537], [-6.259, -3.605, 15.54], [-0.008, -1.44, 15.526], [1.243, -7.937, 15.544], [-3.759, -7.937, 15.529], [-6.328, -2.867, 19.056], [-8.832, -4.59, 19.06], [-6.331, -8.061, 19.047], [-11.333, -6.323, 19.065], [-11.334, -1.132, 19.057], [-6.333, -0.263, 19.16], [-8.83, -1.994, 19.17], [-6.337, -5.467, 19.163], [-11.328, -3.725, 19.159], [-8.829, -7.195, 19.162], [-7.578, -1.13, 21.079], [-10.083, -2.864, 21.079], [-7.583, -6.328, 21.079], [-5.079, -4.596, 21.074], [-10.082, -8.06, 21.076], [-12.582, -1.998, 21.056], [-7.579, -3.728, 21.057], [-5.085, -7.195, 21.055], [-10.08, -5.461, 21.059], [-10.079, -0.264, 21.054], [-6.331, -2.863, 23.019], [-8.832, -4.595, 23.019], [-6.331, -8.06, 23.019], [-11.332, -6.327, 23.019], [-11.332, -1.13, 23.019], [-6.331, -0.264, 23.019], [-8.832, -1.996, 23.019], [-6.331, -5.461, 23.019], [-11.332, -3.729, 23.019], [-8.832, -7.194, 23.019], [-7.582, -1.13, 25.074], [-10.082, -2.863, 25.074], [-7.582, -6.327, 25.074], [-5.081, -4.595, 25.074], [-10.082, -8.06, 25.074], [-12.582, -1.996, 25.074], [-7.581, -3.729, 25.074], [-5.081, -7.194, 25.074], [-10.082, -5.461, 25.074], [-10.082, -0.264, 25.074]]}, "notes_on_the_results": {"known_limit": "The work to part is the strained film's, while the metal's surface energy is the unstrained one. The contact angle, the cap on the work of adhesion and any interface energy therefore mix the two, and may be biased where the strain changes the film's area by over 5%, as it does in this cell. The size of that bias wasn't calculated. "}, "run_times": ["search of a film's placings with PET-MAD (136 atoms): 117 s on 16 vCPUs (AMD EPYC).", "r²SCAN+rVV10 relaxation of a slab, 5 runs (40 to 136 atoms): 52 to 498 s each on 16 vCPUs (AMD EPYC, Intel Xeon).", "r²SCAN+rVV10 levels of a slab (136 atoms): 127 s on 16 vCPUs (Intel Xeon)."]}